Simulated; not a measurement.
{"formula": "Nb2CoGa3", "space_group": "P6_3/mmc", "property": "plasma frequency and Fermi velocity", "method": {"name": "r²SCAN", "program": "The DFT code and BoltzTraP2 26.3.1", "known_error": "In our tests on 28 metals, its plasma frequencies missed the measured ones by 13% in the median and were mostly too high, most of all in the magnets Fe and FeSn, at 1.7 and 2.6 times the measured."}, "notes": ["BoltzTraP2 interpolated the bands from 350 irreducible k-points. The sums over the Fermi surface are at 300 K, without spin–orbit coupling. The plasma frequency is Drude's, unscreened. All electrons are taken to have one mean free path λ, which isn't calculated. Correlations that make electrons heavier are left out.", "These are the figures of the magnetic order that is given, and can change much with that order.", "The remaining notes are on the crystal's structure and ground state.", "r²SCAN can give a metal moments that are too large, or that the real one lacks, and can choose the wrong order."], "structure": {"cell": {"a": 5.056, "c": 7.892}, "sites": [["Nb", "4f", "1/3", "2/3", 0.0673], ["Co", "2a", 0, 0, 0], ["Ga", "6h", 0.8316, 0.6632, 0.25]], "relaxed_in": "r²SCAN", "starting_structure": "a calculated one from the Alexandria database"}, "values": {"plasma_frequency_eV": 2.06, "rms_fermi_velocity_1e5_m_per_s": 2.29, "resistivity_times_mean_free_path_1e-16_ohm_m2": 28.4, "lowest_plasma_frequency_eV": 1.45, "highest_plasma_frequency_eV": 2.31, "resistivity_times_mean_free_path_along_best_axis_1e-16_ohm_m2": 22.7, "resistivity_times_mean_free_path_along_worst_axis_1e-16_ohm_m2": 57.4}, "ground_state": {"method": "r²SCAN", "program": "dft", "energy_above_hull_meV_per_atom": 0, "magnetic_order": "antiferromagnetic"}, "notes_on_the_results": {"notes": ["The plasma frequency is 2.31 eV in the ab plane and 1.45 along c, with a root mean square of 2.06. On their own k-mesh, these sums have 0.45 states per eV and atom at the Fermi level.", "The resistivity times λ is 22.7 × 10⁻¹⁶ Ω m² in the ab plane and 57.4 along c, with a harmonic mean of 28.4."]}, "run_times": {"this_property": ["r²SCAN single point with band energies, 7 runs (24 atoms, 400 k-points, spin-polarised): from 35 s (bands at 24 k-points) to 4.1 min (bands at 320 k-points) on 16 vCPUs (AMD EPYC), summing to 18 min.", "BoltzTraP2, band interpolation and Boltzmann transport, 4 runs (24 atoms, 16 bands): from 3 s (24 irreducible k-points) to 6 s (350 irreducible k-points) on 4 vCPUs (AMD EPYC), summing to 16 s.", "Together these used 4.7 vCPU-hours."]}}